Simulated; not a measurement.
{"reaction": "[B(H₂PO₄)(OH)₂(H₂O)] ⇌ [B(HPO₄)(OH)₂]⁻ + H₂O + H⁺", "what": "Loss of a proton from B(III) with 1 × phosphate, at a net charge of 0", "ligand": {"name": "phosphate", "as_a_neutral_molecule": "H₃PO₄", "SMILES_without_its_movable_protons,_and_with_its_donors_numbered": "[O-:1]P([O-:2])([O-:3])=[O:4]"}, "about": "An equilibrium in water at 25 °C and infinite dilution, of the sort that decides what wet etches, cleans and polishes dissolve and keep in solution. A complex here has one central atom, and is given in its lowest form found, with whatever number of bound waters that has. Ions and ligands are crossed to fill series, so many of these species would really precipitate, polymerise or react further, or form too slowly to be seen, and none of that is considered.", "series": ["Loss of a proton from M(III) with 1 × phosphate, at a net charge of 0", "Loss of a proton from B(III) with 1 × L, at a net charge of 0", "Loss of a proton from B(III) with n × phosphate, at a net charge of 0", "Loss of a proton from B(III) with 1 × phosphate, at a net charge of q"], "method": {"solvent": "There are two models of the water, both inside a continuum. The fuller one gives each solute 12 explicit outer waters, beyond any that are bound to its centre. The other has no outer waters. The continuum has no hydrogen bonds, and hydrates small or highly charged ions too weakly, so without outer waters a reaction that neutralises charge is often too favourable by many powers of ten.", "structures": "The learned potential OrbMol-v2, with a cheap continuum and corrections from DFT, searched the number of bound waters, the donors, the protons' places, the shape and the conformation. The lowest forms were then relaxed in B3LYP-D4 by PySCF, in C-PCM water with SMD's radii, with def2-SVP on H to F, def2-TZVP on heavier atoms (less the main groups' f functions), and diffuse functions on N, chalcogens and halogens. They were ranked by their free energy in ωB97M-V, the main method, less 8 kJ/mol for each bound water, which is our estimate of its gain from outer waters. The lowest was given outer waters, as were any close second and any likely form with one or two more bound waters, which may last only among outer ones. The lowest of those was then taken, by that method and the potential's vibrations, or by DFT's own where those were in doubt. It's used in every method. The model with no outer waters uses the form from which that cluster was begun, which needn't be its own lowest. Except under its clusters, a species is described below as it is with no outer waters.", "outer_waters": "The learned potential searched about 250 arrangements of the outer waters on that form, and B3LYP-D4 relaxed the whole of the likeliest cluster in which the solute keeps its protons and ligands. Its vibrations are from one-sided differences of DFT's forces, less the potential's estimate of their anharmonic error. A solute X has the chemical potential of X(H₂O)₁₂, less that of (H₂O)₁₂ at a twelfth of the liquid's concentration. One minimum so stands for the liquid's many arrangements. Bound waters may come off as it relaxes, which leaves more than 12 outer ones, and those further ones are subtracted at water's own chemical potential. The solute's conformation isn't searched again among the waters, so it may keep an inner hydrogen bond that they would really open. A free ligand, or an ion with only water's ligands, usually has the mean of two or three independent searches. Any CCSD(T) value with outer waters is ωB97M-V's, plus what CCSD(T) changes in the reaction without them, in which each proton is for this counted as H₃O⁺ less H₂O. There is none if a species has another form among the waters.", "free_energies": "All methods share the terms for nuclear motion: a rigid rotor with B3LYP-D4's unscaled harmonic vibrations, from differences of its forces, with Grimme's free-rotor entropy for modes under about 100 cm⁻¹. Small imaginary wavenumbers, which waters' nearly free turns often give, count as real. The terms include the spin's multiplicity and the symmetry number, which for a complex and its clusters is that of its donors on the nearest ideal polyhedron, halved if it's chiral and its ligand isn't. A linear complex has the whole molecule's, if that is larger. Other forms, conformers and orbital degeneracy aren't counted. Solutes are at 1 mol/L, and water is the pure liquid.", "energies": "Final energies are single points by PySCF, in the def2-TZVPD basis with density fitting, in SMD's continuum of water at 25 °C, with SMD18's radii for Br and I and at least 2 Å for each metal. Elements past Kr have def2's scalar-relativistic core potentials, and there is no other relativity, no spin–orbit coupling and no counterpoise correction. The second continuum is C-PCM, with 1.2 times the van der Waals radii (1.32 Å for H, and at least 2.4 Å for metals) and no surface tensions. The values in a vacuum are on the same structures. There most ions with two or more negative charges don't bind their last electrons, which only the basis holds in. CCSD(T) is a composite estimate of its basis limit in a vacuum, with ωB97M-V's solvation energy added: Hartree–Fock in quadruple zeta, MP2's correlation extrapolated from triple and quadruple zeta (both by PySCF), and Psi4's DLPNO-CCSD(T) less its local MP2 in triple zeta, with its normal cut-offs, but for a tight one on pairs and looser ones on triples. The bases are jun-cc-pV(n+d)Z for H, B to F and Al to Cl, cc-pwCVnZ for the d block, and aug-cc-pwCVnZ less its highest diffuse shell for the heavier p block, with core potentials from Cu on. The d block's outer cores and the heavier p block's d shells are correlated, and other cores are frozen. On 14 small reactions of ours, the local approximation was 0.014 eV (0.6% of their mean size) from canonical CCSD(T) on average, and at most 0.04 eV (3%), and bound every complex a little too weakly.", "water": "With outer waters, a water molecule's chemical potential is the step from (H₂O)₁₂ to (H₂O)₁₃, by the means of about 16 searches of each. Without them, it's that of one molecule in the continuum, at 55.34 mol/L.", "protons": "With outer waters, the proton's chemical potential is calculated, as the step from (H₂O)₁₂ to H⁺(H₂O)₁₂. Without them it isn't calculated: its hydration free energy is −1112.5 kJ/mol, which Tissandier and colleagues derived from measurements (as given by Kelly, Cramer and Truhlar, J. Phys. Chem. B 111, 408).", "properties": "Charges, spins and Wiberg's bond orders are of ωB97M-V's orbitals in SMD, in intrinsic atomic orbitals that are built on the free atoms' Hartree–Fock orbitals. The frontier levels are that calculation's too, where the lowest empty one is often a diffuse state, and the dipole is about the centre of mass.", "tests": "Of 464 species that were searched again with twice the starts, 13 came out over 14 kJ/mol lower with outer waters, which is 2.5 powers of ten in a constant, and 13 as much higher. The largest fall was 25 kJ/mol. Of 925 searches of outer waters on ions that had several, 1 ended over 25 kJ/mol above their middle one, or the lower of two. Such a stray is left out, but wouldn't be noticed in a complex with a ligand, which nearly always has only one. In 189 reactions with no outer waters, ωB97M-V/def2-QZVPPD was 2.9 kJ/mol from the main method on average (4.2% of their free energies' mean size). In 189 reactions with no outer waters, ωB97M-V by Psi4 was 0.9 kJ/mol from the main method on average (1.3% of their free energies' mean size).", "runs": "The runs below include those on rival forms, whose warnings needn't apply to the forms that are used."}, "results": [{"model": "with 12 outer waters", "equation": "[B(H₂PO₄)(OH)₂(H₂O)] ⇌ [B(HPO₄)(OH)₂]⁻ + H₂O + H⁺", "known_error": "Against 183 pKa values of complexes and oxoacids that were measured, or follow from measured constants, ωB97M-V's values with 12 outer waters were 1.6 powers of ten off on average (26% of their mean size), with a mean error of −0.3. The other methods' average misses were: PBE0-D3(BJ) 2.2, r²SCAN-D4 2.6, CCSD(T) 2.1 (on 81). Between like-charged cases that differ only in the ion or the ligand, the 1548 changes were off by 55% of their measured mean size, and 90% of the 1221 of a power of ten or more had the right sign. Within one oxidation state, the 563 changes were off by 80% of their measured mean size, and 85% of the 362 of a power of ten or more had the right sign. The check of ωB97M-V, whose marks were 2 powers of ten, 50% and 85%, was missed. For the 50 with this case's charges, the mean error was −1.0, with a standard deviation of 2.2. For the 10 with this ligand, the mean error was −2.0, with a standard deviation of 2.0. Too few have this ion to give an error for those.", "scatter": "Independent searches of one solute's outer waters scatter by about 6 kJ/mol, which here is a standard deviation of about 1.4 in the value.", "pKa": {"ωB97M-V": 0.8, "PBE0-D3(BJ)": -1.1, "r²SCAN-D4": 0.6}, "agreement": "The 3 methods differ in sign, and span 1.9. They share the structures and the model of the water, whose errors aren't in that spread."}, {"model": "with no outer waters", "equation": "[B(H₂PO₄)(OH)₂] ⇌ [B(HPO₄)(OH)₂]⁻ + H⁺", "known_error": "Against 184 pKa values of complexes and oxoacids that were measured, or follow from measured constants, ωB97M-V's values with no outer waters were 3.7 powers of ten off on average (61% of their mean size), with a mean error of −1.6. The other methods' average misses were: PBE0-D3(BJ) 3.7, r²SCAN-D4 3.6, LC-ωPBE-D3(BJ) 3.8, CCSD(T) 4.3 (on 98). Between like-charged cases that differ only in the ion or the ligand, the 1583 changes were off by 91% of their measured mean size, and 87% of the 1256 of a power of ten or more had the right sign. Within one oxidation state, the 564 changes were off by 118% of their measured mean size, and 85% of the 363 of a power of ten or more had the right sign. The check of ωB97M-V, whose marks were 2 powers of ten, 50% and 85%, was missed. For the 51 with this case's charges, the mean error was −1.4, with a standard deviation of 3.9. For the 10 with this ligand, the mean error was −1.8, with a standard deviation of 1.5. Too few have this ion to give an error for those.", "pKa": {"ωB97M-V": -2.2, "PBE0-D3(BJ)": 0.2, "r²SCAN-D4": -0.8, "LC-ωPBE-D3(BJ)": 0.1, "CCSD(T)": -0.3}, "agreement": "The 5 methods differ in sign, and span 2.4, or 109% of ωB97M-V's value. They share the structures and the model of the water, whose errors aren't in that spread.", "in_another_continuum": {"ωB97M-V in C-PCM": -1.1}}], "free_energy's_parts_kJ_per_mol": {"ωB97M-V energy in a vacuum": 1344.9, "ωB97M-V SMD solvation": -198.9, "the protons' cited hydration": -1112.5, "B3LYP-D4 nuclear motion, with spin and symmetry": -46.0, "total with no outer waters": -12.5, "ωB97M-V change to the model with outer waters": 16.8, "total with 12 outer waters": 4.4}, "species": [{"species": "[B(H₂PO₄)(OH)₂]", "spin": "singlet", "coordination_number": 3, "shape": "trigonal planar", "bonds_to_the_centre": [{"donor": "phosphoryl O of H₂PO₄", "B3LYP-D4_lengths_Å": [1.408], "ωB97M-V_bond_orders": [0.85]}, {"donor": "OH", "B3LYP-D4_lengths_Å": [1.356, 1.357], "ωB97M-V_bond_orders": [1.04, 1.04]}], "ωB97M-V_charges_e": {"B": 1.01, "H₂PO₄": -0.37, "OH, on average": -0.32}, "the_ligands'_movable_protons_are_on": {"phosphoryl O": 2}, "most_positive_proton": {"on": "O", "ωB97M-V_charge_e": 0.45, "B3LYP-D4_bond_length_Å": 0.975}, "ωB97M-V_levels_eV": {"highest filled": -11.599, "lowest empty": 0.562}, "ωB97M-V_dipole_D": 8.04, "ωB97M-V_SMD_solvation_energy_kJ_per_mol": -84.7, "CCSD_T1_diagnostic": 0.0126, "B3LYP-D4_zero_point_energy_kJ_per_mol": 190.2, "symmetry_number": 2, "searched": {"relaxations by the learned potential": 220, "constitutions ranked by DFT": 13, "forms that DFT began to relax": 9}, "other_forms": [{"form": "[B(H₂PO₄)(OH)₂(H₂O)]", "spin": "singlet", "shape": "tetrahedral", "donors": {"phosphoryl O of H₂PO₄": 1, "OH": 2, "H₂O": 1}, "the_ligands'_movable_protons_are_on": {"phosphoryl O": 2}, "free_energy_above_it_with_no_outer_waters_kJ_per_mol": {"ωB97M-V": 24.2, "PBE0-D3(BJ)": 25.9, "r²SCAN-D4": 22.9, "LC-ωPBE-D3(BJ)": 24.6}}], "B3LYP-D4_atoms_Å": "B 0.000 0.000 0.000; O -2.866 -1.350 -1.941; P -2.311 0.021 -1.401; O -1.357 -0.320 -0.194; O -1.659 0.775 -2.486; O -3.484 0.744 -0.634; O 0.611 -0.441 1.128; O 0.710 0.730 -0.896; H -3.396 -1.881 -1.317; H -4.227 1.041 -1.191; H 0.034 -0.954 1.714; H 0.180 0.986 -1.676", "forms_compared_with_outer_waters": {"about": "Each is from its own search, and as DFT left it. Their free energies are by ωB97M-V and the learned potential's vibrations, and are unsure by about 10 kJ/mol. ", "forms": [{"form": "[B(H₂PO₄)(OH)₂(H₂O)]", "spin": "singlet", "shape": "tetrahedral", "donors": {"phosphoryl O of H₂PO₄": 1, "OH": 2, "H₂O": 1}, "the_ligands'_movable_protons_are_on": {"phosphoryl O": 2}, "free_energy_kJ_per_mol": 0}, {"form": "[B(H₂PO₄)(OH)₂]", "spin": "singlet", "shape": "trigonal planar", "donors": {"phosphoryl O of H₂PO₄": 1, "OH": 2}, "the_ligands'_movable_protons_are_on": {"phosphoryl O": 2}, "free_energy_kJ_per_mol": 11}]}, "its_clusters_with_outer_waters": [{"its_form_in_this_cluster": {"form": "[B(H₂PO₄)(OH)₂(H₂O)]", "spin": "singlet", "shape": "tetrahedral", "donors": {"phosphoryl O of H₂PO₄": 1, "OH": 2, "H₂O": 1}, "the_ligands'_movable_protons_are_on": {"phosphoryl O": 2}}, "hydrogen_bonds_given_to_the_outer_waters": 6, "hydrogen_bonds_taken_from_them": 7, "ωB97M-V_charge_on_them_e": 0.26, "B3LYP-D4_bonds_to_the_centre_Å": {"phosphoryl O of H₂PO₄": [1.497], "OH": [1.425, 1.434], "H₂O": [1.565]}, "ωB97M-V_chemical_potential_less_that_with_no_outer_waters_kJ_per_mol": -29.9}], "the_first_cluster's_B3LYP-D4_atoms_Å": "B 0.000 0.000 0.000; O -2.469 0.712 -2.997; P -2.044 -0.329 -1.910; O -0.993 0.400 -1.046; O -3.242 -0.814 -1.147; O -1.342 -1.544 -2.618; O 1.279 0.442 -0.472; O -0.014 -1.372 0.383; O -0.418 0.866 1.234; H -1.777 1.482 -3.241; H -0.333 -1.437 -2.752; H 2.047 0.028 -0.015; H -0.886 -1.771 0.602; H -1.384 0.696 1.442; H -0.380 1.872 1.005; O -2.748 4.644 -3.001; H -2.459 5.198 -2.260; H -3.472 4.096 -2.637; O -0.967 2.618 -3.567; H -0.212 2.682 -2.929; H -1.544 3.399 -3.371; O 1.231 -1.233 -2.794; H 1.338 -0.499 -2.148; H 1.559 -2.004 -2.282; O 3.464 -0.952 0.486; H 3.070 -1.790 0.151; H 3.530 -1.071 1.446; O 1.028 2.816 -1.716; H 1.863 3.260 -1.925; H 1.264 1.948 -1.297; O 1.907 -2.927 -0.679; H 1.128 -2.476 -0.258; H 1.815 -3.871 -0.488; O -0.470 3.347 0.568; H -1.437 3.389 0.351; H 0.011 3.338 -0.290; O -3.053 0.545 1.368; H -3.234 0.013 0.562; H -3.554 0.129 2.086; O -3.181 3.170 0.313; H -3.233 2.302 0.764; H -3.589 3.005 -0.568; O -4.425 2.545 -2.131; H -3.773 1.916 -2.503; H -5.091 1.944 -1.727; O -2.428 -2.717 0.711; H -2.870 -2.138 0.050; H -2.903 -2.556 1.540; O -5.757 0.362 -1.047; H -5.957 0.440 -0.101; H -4.882 -0.091 -1.081"}, {"species": "[B(HPO₄)(OH)₂]⁻", "spin": "singlet", "coordination_number": 3, "shape": "trigonal planar", "bonds_to_the_centre": [{"donor": "phosphoryl O of HPO₄", "B3LYP-D4_lengths_Å": [1.391], "ωB97M-V_bond_orders": [0.92]}, {"donor": "OH", "B3LYP-D4_lengths_Å": [1.362, 1.367], "ωB97M-V_bond_orders": [1.03, 1.01]}], "ωB97M-V_charges_e": {"B": 0.98, "HPO₄": -1.3, "OH, on average": -0.34}, "the_ligands'_movable_protons_are_on": {"phosphoryl O": 1}, "most_positive_proton": {"on": "O", "ωB97M-V_charge_e": 0.428, "B3LYP-D4_bond_length_Å": 0.972}, "ωB97M-V_levels_eV": {"highest filled": -10.405, "lowest empty": 0.678}, "ωB97M-V_dipole_D": 6.91, "ωB97M-V_SMD_solvation_energy_kJ_per_mol": -283.6, "CCSD_T1_diagnostic": 0.0135, "B3LYP-D4_zero_point_energy_kJ_per_mol": 161.0, "symmetry_number": 2, "searched": {"relaxations by the learned potential": 220, "constitutions ranked by DFT": 12, "forms that DFT began to relax": 9}, "other_forms": [{"form": "[B(H₂PO₄)(OH)₃]⁻", "spin": "singlet", "shape": "tetrahedral", "donors": {"phosphoryl O of H₂PO₄": 1, "OH": 3}, "the_ligands'_movable_protons_are_on": {"phosphoryl O": 2}, "free_energy_above_it_with_no_outer_waters_kJ_per_mol": {"ωB97M-V": 19.4, "PBE0-D3(BJ)": 19.9, "r²SCAN-D4": 17.9, "LC-ωPBE-D3(BJ)": 18.5}}, {"form": "[B(HPO₄)(OH)₂(H₂O)]⁻", "spin": "singlet", "shape": "tetrahedral", "donors": {"phosphoryl O of HPO₄": 1, "H₂O": 1, "OH": 2}, "the_ligands'_movable_protons_are_on": {"phosphoryl O": 1}, "free_energy_above_it_with_no_outer_waters_kJ_per_mol": {"ωB97M-V": 32.3, "PBE0-D3(BJ)": 32.6, "r²SCAN-D4": 29.2, "LC-ωPBE-D3(BJ)": 31.5}}], "B3LYP-D4_atoms_Å": "B 0.000 0.000 0.000; O 0.181 1.378 -0.035; P -0.381 2.504 0.998; O -0.857 3.664 0.201; O 0.966 2.985 1.742; O -1.294 1.813 1.971; O -0.763 -0.614 0.946; O 0.604 -0.773 -0.952; H -1.139 0.076 1.545; H 1.127 -0.258 -1.585; H 1.318 2.337 2.375", "forms_compared_with_outer_waters": {"about": "Each is from its own search, and as DFT left it. Their free energies are by ωB97M-V and the learned potential's vibrations, and are unsure by about 10 kJ/mol. ", "forms": [{"form": "[B(HPO₄)(OH)₂]⁻", "spin": "singlet", "shape": "trigonal planar", "donors": {"phosphoryl O of HPO₄": 1, "OH": 2}, "the_ligands'_movable_protons_are_on": {"phosphoryl O": 1}, "free_energy_kJ_per_mol": 0}, {"form": "[B(H₂PO₄)(OH)₃]⁻", "spin": "singlet", "shape": "tetrahedral", "donors": {"phosphoryl O of H₂PO₄": 1, "OH": 3}, "the_ligands'_movable_protons_are_on": {"phosphoryl O": 2}, "free_energy_kJ_per_mol": 20}]}, "its_clusters_with_outer_waters": [{"hydrogen_bonds_given_to_the_outer_waters": 2, "hydrogen_bonds_taken_from_them": 7, "ωB97M-V_charge_on_them_e": -0.19, "B3LYP-D4_bonds_to_the_centre_Å": {"phosphoryl O of HPO₄": [1.392], "OH": [1.36, 1.363]}, "ωB97M-V_chemical_potential_less_that_with_no_outer_waters_kJ_per_mol": -20.1}], "the_first_cluster's_B3LYP-D4_atoms_Å": "B 0.000 0.000 0.000; O 0.491 1.260 -0.330; P 0.027 2.735 0.097; O -0.029 3.530 -1.182; O 1.188 3.256 1.033; O -1.229 2.633 0.922; O -0.987 -0.179 0.924; O 0.537 -1.076 -0.635; H -1.312 0.684 1.250; H 1.175 -0.812 -1.358; H 2.096 3.387 0.575; O -3.582 2.063 -0.412; H -4.275 2.624 -0.033; H -2.772 2.270 0.111; O -2.356 3.228 -2.648; H -1.520 3.405 -2.158; H -2.918 2.795 -1.967; O 2.784 4.246 -4.245; H 2.303 4.768 -4.905; H 2.165 3.513 -3.995; O -2.214 5.024 1.852; H -1.918 4.130 1.550; H -2.558 4.885 2.747; O 0.404 5.999 1.774; H 0.831 5.127 1.682; H -0.549 5.764 1.867; O 3.108 5.595 -1.843; H 2.207 5.900 -1.575; H 2.983 5.162 -2.721; O 0.529 6.214 -1.045; H 0.262 5.271 -1.161; H 0.513 6.317 -0.067; O 1.156 2.250 -3.335; H 0.779 2.699 -2.541; H 0.359 2.028 -3.876; O 3.454 3.567 -0.135; H 3.376 4.338 -0.769; H 4.158 3.808 0.486; O -0.478 -3.678 -0.461; H 0.187 -4.260 -0.858; H -0.093 -2.777 -0.534; O -1.235 1.721 -4.616; H -1.480 0.789 -4.513; H -1.745 2.202 -3.911; O 2.168 -0.199 -2.565; H 1.812 0.682 -2.850; H 2.179 -0.740 -3.369"}], "run_times": ["a search by a learned potential (OrbMol-v2, with a cheap continuum), with single points and forces by B3LYP-D4 in C-PCM water in PySCF, 2 runs (14 to 15 atoms): 148 to 165 s each on 16 vCPUs (AMD EPYC).", "relaxation of the likeliest forms by B3LYP-D4 in C-PCM water, in PySCF, 2 runs (14 to 15 atoms): 219 to 338 s each on 8 vCPUs (AMD EPYC).", "a search by a learned potential (OrbMol-v2, with a cheap continuum), with single points by B3LYP-D4 in C-PCM water in PySCF (3 atoms): 18 s on 8 vCPUs (AMD EPYC).", "relaxation of the likeliest forms by B3LYP-D4 in C-PCM water, in PySCF (3 atoms): 17 s on 4 vCPUs (AMD EPYC).", "vibrations by B3LYP-D4 in C-PCM water, in PySCF, 3 runs (3 to 12 atoms): 5 to 241 s each on 4 vCPUs (AMD EPYC).", "def2-TZVPD single points in PySCF, in four functionals in SMD water, and in ωB97M-V also in C-PCM and a vacuum, 9 runs (3 to 15 atoms): 11 to 303 s each on 4 vCPUs (AMD EPYC, Intel Xeon).", "vibrations by B3LYP-D4 in C-PCM water, in PySCF, 3 runs (14 to 15 atoms): 162 to 169 s each on 16 vCPUs (AMD EPYC).", "a search for forms with more bound waters by a learned potential (OrbMol-v2, with a cheap continuum), with single points by B3LYP-D4 in C-PCM water in PySCF (15 atoms): 33 s on 8 vCPUs (AMD EPYC).", "a search of outer waters by a learned potential (OrbMol-v2, with a cheap continuum), 4 runs (47 to 51 atoms): 697 to 1,178 s each on 32 vCPUs (AMD EPYC).", "relaxation with outer waters by B3LYP-D4 in C-PCM water, in PySCF, 4 runs (47 to 51 atoms): 439 to 774 s each on 16 vCPUs (AMD EPYC, Intel Xeon).", "def2-TZVPD single points in PySCF, in three functionals in SMD water, 4 runs (47 to 51 atoms): 741 to 826 s each on 16 vCPUs (AMD EPYC, Intel Xeon).", "vibrations with outer waters by B3LYP-D4 in C-PCM water, in PySCF, 4 runs (47 to 51 atoms): 1,026 to 1,741 s each on 32 vCPUs (AMD EPYC, Intel Xeon)."]}